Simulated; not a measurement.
{"material": "P6₃/mmc TaS₂(0001) on C2/m CuAl(001)", "family": "joints between two conductors", "design": {"substrate": "CuAl", "film": "TaS2", "fit": 1}, "method": "One abrupt interface between two stoichiometric slabs in vacuum, at 0 K, with the film strained to the substrate. Each crystal was relaxed beforehand in r²SCAN+rVV10 in VASP. The learned potential PET-MAD ranked its faces and endings, and with D3 chose the arrangement, and but for a ferromagnet set the film's thinning and inner displacements and each slab's far face, which DFT holds as they are. r²SCAN+rVV10 in our DFT code (PAW, 480 eV, dipole correction) relaxed up to 6 Å on each side of the interface, and the same atoms of each slab alone, for up to three pairs of endings. The values are those of the pair with the highest work of separation less what its two cuts cost in the potential.", "check_against_measurements": {"summary": "The works were compared with published values for 30 pairs. The 6 pairs of solid elements, whose values rest on estimated surface energies, were 0.27 J/m² off (root mean square), but the 24 of a metal on a carbide, nitride or boride, mostly measured as liquid drops and then raised by 28% (the median by which the solid metals' calculated surface energies exceed their liquids' measured surface tensions), were 1.3 J/m² too high on average, and their differences hardly beat predicting none (1.15 against 1.26 J/m²). The work functions of 41 faces, nearly all of elements, were 0.31 eV off, and 0.11 eV too low on average. Works between other compounds, and the distance, are unchecked. About a fifth of the library was added after this comparison: most of its magnets, ordered alloys and semimetals, every crystal of over 24 atoms, and those with Pr, Nd or a noble gas.", "properties": {"work of separation": {"bar": "missed, with an error in a change of 1.18 J/m², against a bar of 0.45 and 1.44 for predicting no change", "least_change_taken_as_resolved": "1.45 J/m²"}, "contact potential": {"bar": "missed, with an error in a change of 0.41 eV, against a bar of 0.30 and 0.82 for predicting no change", "least_change_taken_as_resolved": "0.45 eV"}}}, "known_limit": "Where a line on other endings gives only their values, their warnings weren't printed. Such an ending may have a field, charge in its bands, next to no gap or rearranged atoms, as about half of those in a test of junctions did.", "warnings": ["Nothing tests whether the two crystals would react, or whether this interface could be grown. Other faces, endings or oxygen contents can give very different values."], "substrate": {"formula": "CuAl", "space_group": "C2/m", "lattice_lengths_A": [11.932, 4.062, 6.834], "face": "(001)", "cells_in_the_ending": 1, "outer_planes_before_relaxing": "CuAl₂, Cu₂ at 1.3 Å, Al₂ at 2.7 Å", "bare_work_function_eV": 4.03}, "film": {"formula": "TaS2", "space_group": "P6_3/mmc", "lattice_lengths_A": [3.322, 3.322, 12.152], "face": "(0001)", "cells_in_the_ending": 1, "outer_planes_before_relaxing": "S, Ta at 1.6 Å", "bare_work_function_eV": 6.09}, "fit": "13 cells of TaS₂(0001) on 5 of CuAl(001), with [52-70] along [1-50], in 121.2 Å² and 228 atoms; the film is strained by −0.4% and −2.1% in the plane and +1.1% along its normal", "values": {"work_of_separation_J_per_m2": 1.63, "shortest_distance_across_A": 2.27, "contact_potential_eV": 2.06}, "standard_errors": {}, "definitions": {"work_of_separation_J_per_m2": "The energy to part the interface into two relaxed slabs, with the film still strained.", "shortest_distance_across_A": "The shortest distance between an atom of the substrate and one of the film.", "contact_potential_eV": "The film's work function less the substrate's, on the bare faces that join."}, "search": ["the learned potential PET-MAD, with D3's dispersion, relaxed 48 placings of 3 pairs of endings, and has a work of separation of 1.86 J/m² for this one", "CuAl ends, before relaxing and in one cell of its face, in CuAl₂, Cu₂ at 1.3 Å, Al₂ at 2.7 Å", "TaS₂ ends, before relaxing and in one cell of its face, in S, Ta at 1.6 Å"], "other_endings": ["in the same DFT with CuAl ending in Cu₂, Al₂ at 1.4 Å, Al at 1.7 Å, Cu₂ at 3.0 Å, which ranks 0.12 J/m² behind: contact potential +1.62 eV and work of separation 1.52 J/m²", "in the same DFT with CuAl ending in Cu₂, CuAl₂ at 1.3 Å, Cu₂ at 2.7 Å, which ranks 0.28 J/m² behind: contact potential +1.30 eV and work of separation 1.47 J/m²"], "bonding": "shortest distance across 2.27 Å (S–Cu, the film's atom first); contacts within 1.17 times their covalent radii and 0.7 Å of both atoms' shortest: S–Cu 3.3 per nm² at 2.27–2.44 Å, S–Al 8.3 per nm² at 2.33–2.63 Å", "structure": {"cell_A": [[-10.155, -5.966, 0.0], [10.155, -5.966, 0.0], [0.0, 0.0, 40.32]], "symbols": "Cu Cu Al Al Al Cu Cu Al Cu Al Cu Cu Al Al Al Cu Cu Al Cu Al Cu Cu Al Al Al Cu Cu Al Cu Al Cu Cu Al Al Al Cu Cu Al Cu Al Cu Cu Al Al Al Cu Cu Al Cu Al Cu Cu Al Al Al Cu Cu Al Cu Al Cu Cu Al Al Al Cu Cu Al Cu Al Cu Cu Al Al Al Cu Cu Al Cu Al Cu Cu Al Al Al Cu Cu Al Cu Al Cu Cu Al Al Al Cu Cu Al Cu Al Cu Cu Al Al Al Cu Cu Al Cu Al Cu Cu Al Al Al Cu Cu Al Cu Al Cu Cu Al Al Al Cu Cu Al Cu Al Cu Cu Al Al Al Cu Cu Al Cu Al Cu Cu Al Al Al Cu Cu Al Cu Al S Ta S S Ta S S Ta S S Ta S S Ta S S Ta S S Ta S S Ta S S Ta S S Ta S S Ta S S Ta S S Ta S S Ta S S Ta S S Ta S S Ta S S Ta S S Ta S S Ta S S Ta S S Ta S S Ta S S Ta S S Ta S S Ta S", "substrate_atoms": 150, "positions_from_the_learned_potential_A": [[-2.03, -3.55, 6.8], [6.09, -7.9, 6.85], [-2.03, -5.79, 7.92], [-4.06, -3.96, 8.0], [-2.04, -1.71, 8.33], [-4.06, -5.62, 9.66], [-2.03, -4.01, 9.66], [6.09, -6.37, 10.88], [-2.03, -1.84, 10.93], [-4.06, -3.26, 10.94], [-4.06, -5.62, 12.19], [-2.03, -3.98, 12.26], [-2.03, -1.9, 13.5], [-2.03, -5.85, 13.72], [-4.06, -3.84, 13.93], [6.09, -7.73, 15.18], [8.12, -6.09, 15.25], [-2.03, -2.46, 16.5], [-4.06, -3.9, 16.52], [-2.03, -5.35, 16.55], [6.1, -7.68, 17.81], [8.12, -6.06, 17.85], [-4.05, -3.97, 19.06], [-2.04, -1.97, 19.32], [-2.03, -5.93, 19.54], [-2.02, -3.85, 20.8], [6.1, -8.23, 20.83], [-4.05, -4.55, 22.03], [-6.11, -6.0, 21.92], [-2.01, -1.69, 22.22], [2.03, -3.55, 6.8], [-0.0, -1.93, 6.85], [2.03, -5.79, 7.92], [-0.0, -3.96, 8.0], [2.02, -1.71, 8.33], [-0.0, -5.62, 9.66], [2.03, -4.01, 9.66], [-0.0, -0.41, 10.88], [2.03, -1.84, 10.93], [-0.0, -3.26, 10.94], [0.0, -5.62, 12.19], [2.03, -3.98, 12.26], [2.03, -1.9, 13.5], [2.03, -5.85, 13.72], [0.0, -3.84, 13.93], [-0.0, -1.76, 15.18], [-8.12, -6.09, 15.25], [2.03, -2.46, 16.5], [0.0, -3.9, 16.52], [2.03, -5.35, 16.55], [-0.01, -1.71, 17.82], [-8.13, -6.07, 17.85], [-0.01, -3.98, 19.08], [2.04, -2.01, 19.27], [2.03, -5.91, 19.54], [2.02, -3.81, 20.81], [0.0, -2.21, 20.8], [-0.02, -4.41, 22.17], [-1.95, -6.04, 22.05], [2.02, -1.55, 22.07], [4.06, -9.51, 6.8], [2.03, -7.9, 6.85], [-6.1, -5.79, 7.92], [2.03, -9.92, 8.0], [4.06, -7.67, 8.33], [-8.13, -5.62, 9.66], [-6.1, -4.01, 9.66], [2.03, -6.37, 10.88], [4.06, -7.8, 10.93], [2.03, -9.23, 10.94], [-8.12, -5.62, 12.19], [-6.09, -3.98, 12.26], [4.06, -7.86, 13.5], [-6.09, -5.85, 13.72], [2.03, -9.81, 13.93], [2.03, -7.73, 15.18], [4.06, -6.09, 15.25], [4.06, -8.42, 16.5], [2.03, -9.87, 16.52], [-6.09, -5.35, 16.55], [2.03, -7.67, 17.81], [4.06, -6.07, 17.85], [2.03, -9.93, 19.05], [4.07, -7.97, 19.27], [-6.1, -5.91, 19.5], [-6.09, -3.81, 20.79], [2.04, -8.2, 20.82], [2.03, -10.56, 22.01], [10.08, -6.01, 22.06], [4.05, -7.42, 22.05], [-4.06, -9.51, 6.8], [-6.1, -7.9, 6.85], [6.09, -5.79, 7.92], [4.06, -3.96, 8.0], [-4.07, -7.67, 8.33], [4.06, -5.62, 9.66], [6.09, -4.01, 9.66], [-6.09, -6.37, 10.88], [-4.07, -7.8, 10.93], [4.06, -3.26, 10.94], [4.06, -5.62, 12.19], [6.09, -3.98, 12.26], [-4.06, -7.86, 13.5], [6.09, -5.85, 13.72], [4.06, -3.84, 13.93], [-6.09, -7.73, 15.18], [-4.06, -6.09, 15.25], [-4.06, -8.42, 16.5], [4.06, -3.9, 16.52], [6.09, -5.35, 16.55], [-6.09, -7.68, 17.8], [-4.06, -6.07, 17.85], [4.07, -3.98, 19.06], [-4.07, -7.96, 19.28], [6.1, -5.92, 19.53], [6.09, -3.83, 20.81], [-6.09, -8.22, 20.83], [4.08, -4.61, 22.02], [1.94, -5.97, 22.01], [-4.06, -7.43, 22.06], [-0.0, -9.51, 6.8], [-2.04, -7.9, 6.85], [-0.0, -11.75, 7.92], [-2.03, -9.92, 8.0], [-0.01, -7.67, 8.33], [8.12, -5.62, 9.66], [-0.0, -9.97, 9.66], [-2.03, -6.37, 10.88], [-0.0, -7.8, 10.93], [-2.03, -9.23, 10.94], [8.12, -5.62, 12.19], [-0.0, -9.94, 12.26], [0.0, -7.86, 13.5], [0.0, -11.82, 13.72], [-2.03, -9.81, 13.93], [-2.03, -7.73, 15.18], [-0.0, -6.09, 15.25], [-0.0, -8.42, 16.5], [-2.03, -9.87, 16.52], [0.0, -11.31, 16.55], [-2.03, -7.68, 17.82], [-0.0, -6.07, 17.85], [-2.03, -9.94, 19.07], [0.01, -7.96, 19.3], [-0.0, -11.89, 19.54], [-0.01, -9.81, 20.81], [-2.02, -8.19, 20.82], [-2.05, -10.38, 22.11], [6.21, -6.05, 21.98], [0.03, -7.63, 22.16], [-1.47, -1.25, 33.52], [8.17, -5.39, 31.95], [-1.46, -1.25, 30.39], [-0.15, -11.82, 27.44], [8.17, -5.4, 25.9], [-0.16, -11.83, 24.32], [-8.5, -6.3, 33.52], [1.14, -10.43, 31.95], [-8.49, -6.3, 30.39], [-7.2, -4.94, 27.43], [1.13, -10.43, 25.87], [-7.19, -4.91, 24.28], [0.88, -3.55, 33.52], [0.36, -1.71, 31.95], [0.88, -3.55, 30.39], [2.19, -2.17, 27.43], [0.35, -1.72, 25.89], [2.18, -2.16, 24.32], [-5.37, -5.38, 33.52], [-5.89, -3.55, 31.95], [-5.37, -5.38, 30.39], [-4.06, -4.0, 27.43], [-5.9, -3.57, 25.89], [-4.07, -4.03, 24.32], [4.0, -2.63, 33.52], [-6.67, -6.76, 31.95], [4.0, -2.63, 30.39], [-4.85, -7.24, 27.44], [-6.67, -6.75, 25.88], [-4.8, -7.25, 24.32], [3.22, -5.84, 33.52], [2.71, -4.01, 31.95], [3.22, -5.84, 30.39], [4.52, -4.48, 27.44], [2.68, -4.01, 25.89], [4.5, -4.46, 24.34], [-2.25, -4.46, 33.52], [-2.76, -2.63, 31.95], [-2.25, -4.47, 30.39], [-0.95, -3.1, 27.42], [-2.76, -2.63, 25.86], [-0.91, -3.06, 24.22], [-3.03, -7.68, 33.52], [-3.54, -5.84, 31.95], [-3.03, -7.68, 30.39], [-1.71, -6.29, 27.45], [-3.55, -5.85, 25.91], [-1.74, -6.29, 24.32], [6.34, -4.92, 33.52], [-4.32, -9.06, 31.95], [6.35, -4.93, 30.39], [-2.5, -9.53, 27.45], [-4.32, -9.08, 25.89], [-2.47, -9.54, 24.32], [5.56, -8.14, 33.52], [5.05, -6.3, 31.95], [5.57, -8.14, 30.39], [6.87, -6.79, 27.43], [5.04, -6.31, 25.9], [6.87, -6.73, 24.26], [0.1, -6.76, 33.52], [-0.42, -4.93, 31.95], [0.1, -6.76, 30.39], [1.38, -5.39, 27.43], [-0.43, -4.92, 25.87], [1.43, -5.4, 24.27], [-0.69, -9.97, 33.52], [-1.2, -8.14, 31.95], [-0.68, -9.97, 30.39], [0.62, -8.61, 27.43], [-1.21, -8.13, 25.9], [0.59, -8.55, 24.3], [2.44, -9.05, 33.52], [1.92, -7.22, 31.95], [2.44, -9.06, 30.39], [3.74, -7.69, 27.44], [1.91, -7.22, 25.89], [3.76, -7.7, 24.34]], "relaxed_positions_A": [[-2.03, -3.55, 6.8], [6.09, -7.9, 6.85], [-2.03, -5.79, 7.92], [-4.06, -3.96, 8.0], [-2.04, -1.71, 8.33], [-4.06, -5.62, 9.66], [-2.03, -4.01, 9.66], [6.09, -6.37, 10.88], [-2.03, -1.84, 10.93], [-4.06, -3.26, 10.94], [-4.06, -5.62, 12.19], [-2.03, -3.98, 12.26], [-2.03, -1.9, 13.5], [-2.03, -5.85, 13.72], [-4.06, -3.84, 13.93], [6.09, -7.73, 15.18], [8.12, -6.09, 15.25], [-2.03, -2.46, 16.5], [-4.06, -3.9, 16.52], [-2.03, -5.35, 16.55], [6.1, -7.67, 17.8], [8.13, -6.05, 17.87], [-4.05, -3.96, 19.09], [-2.04, -1.96, 19.34], [-2.02, -5.93, 19.57], [-2.03, -3.84, 20.8], [6.1, -8.22, 20.87], [-4.05, -4.54, 22.06], [-6.09, -6.0, 21.88], [-1.97, -1.67, 22.23], [2.03, -3.55, 6.8], [-0.0, -1.93, 6.85], [2.03, -5.79, 7.92], [-0.0, -3.96, 8.0], [2.02, -1.71, 8.33], [-0.0, -5.62, 9.66], [2.03, -4.01, 9.66], [-0.0, -0.41, 10.88], [2.03, -1.84, 10.93], [-0.0, -3.26, 10.94], [0.0, -5.62, 12.19], [2.03, -3.98, 12.26], [2.03, -1.9, 13.5], [2.03, -5.85, 13.72], [0.0, -3.84, 13.93], [0.0, -1.76, 15.18], [-8.12, -6.09, 15.25], [2.03, -2.46, 16.5], [0.0, -3.9, 16.52], [2.03, -5.35, 16.55], [-0.0, -1.71, 17.83], [-8.13, -6.06, 17.87], [-0.01, -3.97, 19.11], [2.05, -2.0, 19.3], [2.03, -5.9, 19.57], [2.02, -3.81, 20.83], [0.01, -2.19, 20.8], [-0.05, -4.37, 22.2], [-1.94, -6.04, 22.09], [2.02, -1.53, 22.1], [4.06, -9.51, 6.8], [2.03, -7.9, 6.85], [-6.1, -5.79, 7.92], [2.03, -9.92, 8.0], [4.06, -7.67, 8.33], [-8.13, -5.62, 9.66], [-6.1, -4.01, 9.66], [2.03, -6.37, 10.88], [4.06, -7.8, 10.93], [2.03, -9.23, 10.94], [-8.12, -5.62, 12.19], [-6.09, -3.98, 12.26], [4.06, -7.86, 13.5], [-6.09, -5.85, 13.72], [2.03, -9.81, 13.93], [2.03, -7.73, 15.18], [4.06, -6.09, 15.25], [4.06, -8.42, 16.5], [2.03, -9.87, 16.52], [-6.09, -5.35, 16.55], [2.03, -7.67, 17.82], [4.06, -6.05, 17.89], [2.03, -9.93, 19.09], [4.07, -7.96, 19.29], [-6.09, -5.89, 19.48], [-6.09, -3.8, 20.79], [2.04, -8.18, 20.85], [2.06, -10.55, 22.05], [10.09, -5.99, 22.1], [4.03, -7.42, 22.08], [-4.06, -9.51, 6.8], [-6.1, -7.9, 6.85], [6.09, -5.79, 7.92], [4.06, -3.96, 8.0], [-4.07, -7.67, 8.33], [4.06, -5.62, 9.66], [6.09, -4.01, 9.66], [-6.09, -6.37, 10.88], [-4.07, -7.8, 10.93], [4.06, -3.26, 10.94], [4.06, -5.62, 12.19], [6.09, -3.98, 12.26], [-4.06, -7.86, 13.5], [6.09, -5.85, 13.72], [4.06, -3.84, 13.93], [-6.09, -7.73, 15.18], [-4.06, -6.09, 15.25], [-4.06, -8.42, 16.5], [4.06, -3.9, 16.52], [6.09, -5.35, 16.55], [-6.09, -7.68, 17.8], [-4.05, -6.05, 17.87], [4.07, -3.97, 19.1], [-4.07, -7.95, 19.31], [6.1, -5.92, 19.56], [6.1, -3.83, 20.82], [-6.09, -8.22, 20.86], [4.1, -4.59, 22.06], [1.92, -5.94, 22.06], [-4.06, -7.42, 22.09], [-0.0, -9.51, 6.8], [-2.04, -7.9, 6.85], [-0.0, -11.75, 7.92], [-2.03, -9.92, 8.0], [-0.01, -7.67, 8.33], [8.12, -5.62, 9.66], [-0.0, -9.97, 9.66], [-2.03, -6.37, 10.88], [-0.0, -7.8, 10.93], [-2.03, -9.23, 10.94], [8.12, -5.62, 12.19], [0.0, -9.94, 12.26], [0.0, -7.86, 13.5], [0.0, -11.82, 13.72], [-2.03, -9.81, 13.93], [-2.03, -7.73, 15.18], [0.0, -6.09, 15.25], [0.0, -8.42, 16.5], [-2.03, -9.87, 16.52], [0.0, -11.31, 16.55], [-2.03, -7.68, 17.82], [-0.0, -6.06, 17.88], [-2.03, -9.94, 19.11], [0.01, -7.95, 19.33], [0.0, -11.88, 19.57], [0.0, -9.8, 20.83], [-2.02, -8.18, 20.84], [-2.06, -10.37, 22.14], [6.21, -6.06, 22.03], [0.04, -7.63, 22.19], [-1.46, -1.27, 33.55], [8.18, -5.41, 31.98], [-1.45, -1.27, 30.42], [-0.16, -11.82, 27.47], [8.15, -5.39, 25.94], [-0.17, -11.82, 24.36], [-8.49, -6.32, 33.55], [1.15, -10.45, 31.98], [-8.48, -6.32, 30.42], [-7.22, -4.93, 27.47], [1.12, -10.41, 25.92], [-7.22, -4.88, 24.31], [0.89, -3.57, 33.55], [0.37, -1.73, 31.98], [0.89, -3.57, 30.42], [2.17, -2.15, 27.46], [0.33, -1.73, 25.92], [2.17, -2.15, 24.35], [-5.36, -5.4, 33.55], [-5.88, -3.57, 31.98], [-5.36, -5.4, 30.42], [-4.06, -3.98, 27.46], [-5.92, -3.56, 25.93], [-4.1, -4.03, 24.34], [4.01, -2.65, 33.55], [-6.66, -6.78, 31.98], [4.01, -2.65, 30.42], [-4.87, -7.23, 27.48], [-6.68, -6.74, 25.91], [-4.81, -7.25, 24.36], [3.23, -5.86, 33.55], [2.72, -4.03, 31.98], [3.23, -5.86, 30.42], [4.5, -4.47, 27.47], [2.66, -4.0, 25.93], [4.48, -4.44, 24.37], [-2.24, -4.48, 33.55], [-2.75, -2.65, 31.98], [-2.23, -4.49, 30.42], [-0.97, -3.1, 27.44], [-2.77, -2.62, 25.88], [-0.91, -3.06, 24.22], [-3.02, -7.7, 33.55], [-3.53, -5.86, 31.98], [-3.02, -7.7, 30.42], [-1.73, -6.28, 27.47], [-3.58, -5.84, 25.95], [-1.76, -6.28, 24.36], [6.36, -4.94, 33.55], [-4.31, -9.08, 31.98], [6.36, -4.95, 30.42], [-2.51, -9.53, 27.48], [-4.33, -9.07, 25.94], [-2.48, -9.54, 24.34], [5.57, -8.16, 33.55], [5.06, -6.32, 31.98], [5.58, -8.16, 30.42], [6.86, -6.79, 27.46], [5.03, -6.3, 25.94], [6.85, -6.71, 24.29], [0.11, -6.78, 33.55], [-0.41, -4.95, 31.98], [0.11, -6.78, 30.42], [1.37, -5.38, 27.48], [-0.43, -4.91, 25.9], [1.43, -5.4, 24.32], [-0.68, -9.99, 33.55], [-1.19, -8.16, 31.98], [-0.67, -9.99, 30.42], [0.6, -8.59, 27.48], [-1.23, -8.13, 25.94], [0.58, -8.54, 24.33], [2.45, -9.07, 33.55], [1.94, -7.24, 31.98], [2.45, -9.08, 30.42], [3.73, -7.68, 27.48], [1.89, -7.21, 25.95], [3.74, -7.69, 24.38]], "largest_force_eV_per_A": 0.013}, "run_times": ["structure search with the learned potential PET-MAD and D3 (228 atoms): 336 s on 16 vCPUs (Intel Xeon).", "r²SCAN+rVV10 relaxation of a slab in our DFT code, 7 runs (78 to 228 atoms): 29 to 859 s each on 16 vCPUs (AMD EPYC, Intel Xeon).", "r²SCAN+rVV10 single point of a slab in our DFT code, 3 runs (228 atoms): 386 to 395 s each on 60 vCPUs (AMD EPYC).", "r²SCAN+rVV10 single point of a slab in our DFT code, 4 runs (78 to 150 atoms): 84 to 450 s each on 16 vCPUs (AMD EPYC, Intel Xeon)."]}